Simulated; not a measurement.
{"formula": "Co3C", "space_group": "Pnma", "property": "vacancy", "of": {"defect": "Co vacancy", "site": ["Co", "8d", 0.1822, 0.0695, 0.6657], "charge": 0}, "method": {"name": "r²SCAN supercell, relaxed in a fixed cell", "program": "dft", "known_error": "In 25 pure metals the vacancy's energy was 0.3 eV from the measured one on average and up to 1.1 eV off; no alloy or metallic compound was checked, and of magnetic compounds only two oxides, whose O vacancies were 0.3 and 0.9 eV too high."}, "notes": ["It is in a ferromagnetic supercell of 96 atoms that repeats every 9.4 Å.", "An element's sites are numbered in the order in which the structure lists them.", "The remaining notes are on the crystal's structure and ground state.", "r²SCAN puts the magnetic metals Cr, Fe and Co too low in energy beside many of their compounds, so one that has been made can seem unstable, most of all where that element is among its competing phases.", "r²SCAN can give a metal moments that are too large, or that the real one lacks, and can choose the wrong order."], "caution": "Some of these results are doubtful; see the notes after them.", "values": {"formation_energy_with_its_atom_put_in_its_element_eV": 1.02, "the_same_with_no_atom_moved_eV": 1.24, "element_as": "ferromagnetic fcc Co (space group Fm-3m, lower in r²SCAN than its usual form)", "change_of_net_moment_muB": -1.5}, "structure": {"cell": {"a": 4.898, "b": 6.645, "c": 4.432}, "sites": [["Co", "4c", 0.0361, 0.25, 0.1594], ["Co", "8d", 0.1822, 0.0695, 0.6657], ["C", "4c", 0.3795, 0.25, 0.9444]], "relaxed_in": "r²SCAN", "starting_structure": "a calculated one from the Materials Project"}, "ground_state": {"method": "r²SCAN", "program": "dft", "energy_above_hull_meV_per_atom": 234, "magnetic_order": "ferromagnetic"}, "notes_on_the_results": {"notes": ["Of the sites that DFT relaxed, the cheapest is Co2.", "Relaxing moves the nearest atoms: 3 C by 0.03 Å inwards on average.", "A learned potential (PET-OMat) gave DFT its first guesses, and found no other low minimum by pushing the atoms around this vacancy. Also relaxed: Co1, 0.03 eV higher (its largest move is C's 0.14 Å).", "The crystal lies above a mixture that has elemental Co, so Co's chemical potential in it may be above the element's, which would raise the energy by as much.", "The remaining notes are on the crystal's structure and ground state.", "Learned potentials relaxed some other structures of this formula and put them higher, and DFT didn't calculate them, so one may still be lower."]}, "run_times": {"this_property": ["The learned potential PET-OMat, relaxations of a supercell with a vacancy (95 atoms, 2 defect positions): 48 s on 16 vCPUs (AMD EPYC).", "r²SCAN relaxation in a fixed cell, 3 runs (18 k-points, spin-polarised): from 4.6 min (95 atoms, 4 steps) to 5.4 min (96 atoms, 5 steps) on 16 vCPUs (AMD EPYC), summing to 15 min.", "r²SCAN single point, 4 runs (spin-polarised): from 22 s (16 atoms, 108 k-points) to 4.8 min (95 atoms, 18 k-points) on 16 vCPUs (AMD EPYC), summing to 9.7 min.", "r²SCAN single point, 2 runs (95 atoms, 180 k-points, spin-polarised): 18 to 23 min each on 32 vCPUs (Intel Xeon).", "Together these used 29 vCPU-hours.", "Its runs, timed or not, include those on the perfect crystal, but not any shared ones behind its element's energy."]}}